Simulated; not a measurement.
{"formula": "TeSe2", "space_group": "R-3m", "property": "effective masses", "method": {"name": "r²SCAN+rVV10 without spin–orbit coupling or phonons, as the bare bands' conductivity masses, averaged over each edge's carriers at 300 K", "program": "The DFT code and BoltzTraP2 26.3.1", "known_error": "In our tests against HSE06 with spin–orbit coupling, r²SCAN's mean masses were 8% off for the electrons of 12 semiconductors and 13% off for the holes of nine, which were mostly too light."}, "notes": ["A carrier's mass is the harmonic mean over directions.", "The distance to the next band is the least at one k-point, among the states within 0.1 eV of the edge.", "Spin–orbit coupling on its heavy atoms can change the masses markedly.", "Coordinates of k are in the reciprocal axes of the conventional cell.", "The remaining notes are on the crystal's structure and ground state.", "The ground state's two gaps alone don't show whether spin–orbit coupling has inverted the bands.", "With spin–orbit coupling a gap in r²SCAN+rVV10 is usually too narrow, unless the bands are inverted, so it needn't be nearer the real one than the gap without."], "caution": "Some of these results are doubtful; see the notes after them.", "values": {"electron_mass_mₑ": 0.11, "electron_masses_by_direction_mₑ": {"in the ab plane": 0.1, "along c": 0.13}, "electron_density_of_states_mass_mₑ": 0.099, "effective_density_of_conduction_states_at_300_K_per_cm3": 7.8e+17, "conduction_bottom_at": "zone-boundary point k = (0, 0, 1.5)", "distance_to_the_next_conduction_band_eV": 0.92, "hole_mass_mₑ": 0.6, "hole_masses_by_direction_mₑ": {"in the ab plane": 0.65, "along c": 0.52}, "hole_density_of_states_mass_mₑ": 2.4, "effective_density_of_valence_states_at_300_K_per_cm3": 9.5e+19, "valence_top_at": "near k = (0.04, 0.02, 1.5)", "distance_to_the_next_valence_band_eV": 0.81}, "structure": {"cell": {"a": 3.937, "c": 18.793}, "sites": [["Te", "3a", 0, 0, 0], ["Se", "6c", 0, 0, 0.2448]], "relaxed_in": "r²SCAN+rVV10", "starting_structure": "a calculated one from the Alexandria database"}, "ground_state": {"method": "r²SCAN+rVV10", "program": "dft", "energy_above_hull_meV_per_atom": 18, "magnetic_order": "none"}, "notes_on_the_results": {"notes": ["Spin–orbit coupling may invert these bands, which would make these masses false.", "The remaining notes are on the crystal's structure and ground state.", "The crystal lies 18 meV per atom above another structure of this formula, one from the Materials Project in space group C2, whose strongest bonds, judged by their lengths, form chains.", "In r²SCAN+rVV10, a gap as narrow as this crystal's is often half the real one, or less."]}, "run_times": {"this_property": ["r²SCAN+rVV10 single point with band energies, 6 runs (3 atoms, 256 k-points): from 4 s (bands at 1 k-point) to 8 s (bands at 320 k-points) on 4 vCPUs (AMD EPYC), summing to 40 s.", "BoltzTraP2, band interpolation and Boltzmann transport (3 atoms, 2 bands, 593 irreducible k-points): 8 s on 4 vCPUs (Intel Xeon).", "Together these used 3.2 vCPU-minutes."]}}